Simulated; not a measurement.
{"formula": "AgSbS", "space_group": "Pnma", "property": "dielectric response", "method": {"name": "r²SCAN perturbation theory for the field, and r²SCAN+rVV10 finite displacements for the vibrations, at 0 K", "program": "dft", "known_error": "In our tests against measurements, in r²SCAN, electronic permittivities were typically 5% off (81 crystals)."}, "notes": ["The values leave out spin–orbit coupling.", "The remaining notes are on the crystal's structure and ground state.", "r²SCAN+rVV10 puts Cu's and Ag's filled d levels too high, so such a compound's gap is typically 0.6 to 1.1 eV too narrow, and can close."], "caution": "Some of these results are doubtful; see the notes after them.", "structure": {"cell": {"a": 12.358, "b": 4.201, "c": 6.147}, "sites": [["Ag", "4c", 0.1783, 0.25, 0.0322], ["Sb", "4c", 0.0155, 0.25, 0.3434], ["S", "4c", 0.3328, 0.25, 0.3035]], "relaxed_in": "r²SCAN+rVV10", "starting_structure": "a calculated one from the Alexandria database"}, "values": {"static_permittivity": null, "electronic_permittivity": null, "ionic_permittivity": null, "refractive_index": null, "principal_refractive_indices": null, "birefringence": null, "reflectance_below_the_gap": null, "electronic_polarisability_Å3_per_formula_unit": null, "static_permittivity_tensor": null, "electronic_permittivity_tensor": null, "born_charges_e": null, "infrared_active_frequencies_cm-1": null, "permittivity_that_each_adds": null, "other_optical_frequencies_cm-1": null, "highest_polar_longitudinal_frequency_cm-1": null}, "ground_state": {"method": "r²SCAN+rVV10", "program": "dft", "energy_above_hull_meV_per_atom": 72, "magnetic_order": "none"}, "notes_on_the_results": {"notes": ["The numbers that follow are only as calculated, and are too unsure to count as results. In r²SCAN+rVV10 the least direct gap is only 0.29 eV, under our limit of 0.3 eV, below which the response to a field may not be converged.", "Electronic permittivity ε∞, with the ions held: 11.77 along a, 10.97 along b and 10.96 along c, with a mean of 11.24. Well below the gap and above the vibrations, the mean gives a refractive index of 3.352, and the birefringence is 0.120. The least direct gap is only 0.29 eV in r²SCAN, whose gaps are usually too narrow, so the electronic permittivity and the figures that follow from it may be too large. In our tests r²SCAN's ε∞ was 7% above measurement in GaAs, but 29% in Cu₂O, whose band edge has d states.", "Born charges in e, as means over directions: Ag +1.24 (principal values +1.08, +1.22 and +1.41), Sb +0.69 (principal values +0.26, +0.31 and +1.51), S −1.93 (principal values −2.57, −1.70 and −1.53).", "Static permittivity, with the ions free and the cell held: 16.1 along a, 12.8 along b and 13.4 along c, with a mean of 14.1. Of the 2.84 that the ions add to the mean permittivity, 0.87 comes from the vibration at 34 cm⁻¹ (kinetic energy 61% Sb and 33% Ag), 0.52 from that at 216 cm⁻¹ (83% S and 13% Ag) and 0.49 from that at 191 cm⁻¹ (80% S and 20% Ag). The lowest vibration that adds 0.1 or more is at 31 cm⁻¹ (53% Sb and 39% Ag), and adds 0.11. The polar vibrations' mean frequency, weighted by what each adds and taken over inverse squares, is 55 cm⁻¹.", "Optical vibrations at Γ, without the longitudinal shift, run from 9 to 350 cm⁻¹, and number 33. The lowest optical vibration's kinetic energy is 73% Ag, 15% S and 12% Sb, and the highest one's 84% S and 16% Sb. With the field that a long polar wave brings, the highest frequency in any direction is 354 cm⁻¹.", "The lowest frequency is too near zero to tell whether the crystal would distort, since for such a vibration a real one under 20 cm⁻¹ can't be told from an imaginary one."]}, "run_times": {"this_property": ["r²SCAN+rVV10 finite-difference Γ-point phonons with their ground state (12 atoms, 150 k-points): 2.0 min on 16 vCPUs (AMD EPYC).", "r²SCAN DFPT permittivity and Born charges with their ground state (12 atoms, 150 k-points, further k-points of its own for the field's response): 97 s on 16 vCPUs (AMD EPYC).", "Together these used 59 vCPU-minutes."]}}